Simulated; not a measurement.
{"series": "Core levels after adsorption of Al(NMe2)3 on the close-packed faces of bare metals", "what_changes": "the metal", "about": "These values are gathered from the members' own records, and the series may have further members that aren't given here. A pair of members is compared in the methods that have both. The methods disagree on it if two put it in opposite orders, each by more than any stated margin, and it's otherwise too close to tell if one is within that margin. Signs are counted likewise. A percentage is null where the mean size is within the margin. Agreement between methods doesn't show that they're right.", "quantities": [{"quantity": "Al 2p3/2 binding energy from the Fermi level, in eV", "methods_and_checks": ["Plane-wave PAW DFT in VASP 6.6.1, as the difference of total energies with and without a core hole, corrected on a surface for the hole's periodic images. Each functional takes the same structure, which r²SCAN+rVV10 in our DFT code relaxed, mostly from a learned potential's proposal. Each element's binding energies are tied to one measured line, so the functionals' agreement on their size shows little, and it's their changes between members that test them. The runs have a frozen core, and on our test molecules r²SCAN's 2p shifts of Al, Si, P and S were on average 6 to 7% larger than all-electron PySCF's, by up to 0.6 eV, and some metals' were off by as large a share or more. A small shift whose initial- and final-state parts nearly cancel can be off by a larger one. A member with unlike atoms of an element gives the sort that its note names. Unless the quantity names an element, that atom can be of another element from one member to the next, as the one that binds comes first. Outside metals each face has its own zero, its vacuum level, so a change of binding energy between faces includes that of their potentials, and spectra wouldn't show it as it stands. Members can differ in their site and coverage, and their own records have the known errors."], "members": [{"member": "bare Mo(110)", "note": "2p3/2 of Al in Al(NMe2)3, bonded to 3 N, and to 3 Mo of the surface; its sort is unchecked against measurements", "r²SCAN": 73.43, "RPBE": 73.42, "PBEsol": 73.31}, {"member": "bare Ru(0001)", "note": "2p3/2 of Al in Al(NMe2)3, bonded to 3 N, and to 3 Ru of the surface; its sort is unchecked against measurements", "r²SCAN": 73.37, "RPBE": 73.36, "PBEsol": 73.24}, {"member": "bare Rh(111)", "note": "2p3/2 of Al in Al(NMe2)3, bonded to 3 N, and to 3 Rh of the surface; its sort is unchecked against measurements", "r²SCAN": 73.39, "RPBE": 73.37, "PBEsol": 73.24}, {"member": "bare Ir(111)", "note": "2p3/2 of Al in Al(NMe2)3, bonded to 3 N, and to Ir of the surface; its sort is unchecked against measurements", "r²SCAN": 72.46, "RPBE": 72.52, "PBEsol": 72.4}], "agreement": {"margin": 0.1, "all methods": {"on_each_member's_sign": {"agree": 4, "disagree": 0}, "on_each_pair's_order": {"agree": 3, "disagree": 0, "too_close_to_tell": 3}}, "RPBE against r²SCAN": {"on_each_member's_sign": {"agree": 4, "disagree": 0}, "on_each_pair's_order": {"agree": 3, "disagree": 0, "too_close_to_tell": 3}, "mean_difference": 0.005, "mean_absolute_difference_as_percent_of_the_mean_size": 0.0, "mean_absolute_difference_in_changes_between_members_as_percent_of_their_mean_size": 8.2}, "PBEsol against r²SCAN": {"on_each_member's_sign": {"agree": 4, "disagree": 0}, "on_each_pair's_order": {"agree": 3, "disagree": 0, "too_close_to_tell": 3}, "mean_difference": -0.115, "mean_absolute_difference_as_percent_of_the_mean_size": 0.2, "mean_absolute_difference_in_changes_between_members_as_percent_of_their_mean_size": 9.6}}}, {"quantity": "shift from free Al(NMe2)3's Al bonded to 3 N, in eV", "methods_and_checks": ["Plane-wave PAW DFT in VASP 6.6.1, as the difference of total energies with and without a core hole, corrected on a surface for the hole's periodic images. Each functional takes the same structure, which r²SCAN+rVV10 in our DFT code relaxed, mostly from a learned potential's proposal. Each element's binding energies are tied to one measured line, so the functionals' agreement on their size shows little, and it's their changes between members that test them. The runs have a frozen core, and on our test molecules r²SCAN's 2p shifts of Al, Si, P and S were on average 6 to 7% larger than all-electron PySCF's, by up to 0.6 eV, and some metals' were off by as large a share or more. A small shift whose initial- and final-state parts nearly cancel can be off by a larger one. A member with unlike atoms of an element gives the sort that its note names. Unless the quantity names an element, that atom can be of another element from one member to the next, as the one that binds comes first. Outside metals each face has its own zero, its vacuum level, so a change of binding energy between faces includes that of their potentials, and spectra wouldn't show it as it stands. Members can differ in their site and coverage, and their own records have the known errors."], "members": [{"member": "bare Mo(110)", "note": "2p3/2 of Al in Al(NMe2)3, bonded to 3 N, and to 3 Mo of the surface; counted from free Al(NMe2)3's Al bonded to 3 N; its sort is unchecked against measurements", "r²SCAN": -0.61, "RPBE": -0.73, "PBEsol": -0.5}, {"member": "bare Ru(0001)", "note": "2p3/2 of Al in Al(NMe2)3, bonded to 3 N, and to 3 Ru of the surface; counted from free Al(NMe2)3's Al bonded to 3 N; its sort is unchecked against measurements", "r²SCAN": -0.26, "RPBE": -0.37, "PBEsol": -0.15}, {"member": "bare Rh(111)", "note": "2p3/2 of Al in Al(NMe2)3, bonded to 3 N, and to 3 Rh of the surface; counted from free Al(NMe2)3's Al bonded to 3 N; its sort is unchecked against measurements", "r²SCAN": -0.15, "RPBE": -0.26, "PBEsol": -0.03}, {"member": "bare Ir(111)", "note": "2p3/2 of Al in Al(NMe2)3, bonded to 3 N, and to Ir of the surface; counted from free Al(NMe2)3's Al bonded to 3 N; its sort is unchecked against measurements", "r²SCAN": -0.65, "RPBE": -0.73, "PBEsol": -0.51}], "agreement": {"margin": 0.1, "all methods": {"on_each_member's_sign": {"agree": 3, "disagree": 0, "too_close_to_tell": 1}, "on_each_pair's_order": {"agree": 5, "disagree": 0, "too_close_to_tell": 1}}, "RPBE against r²SCAN": {"on_each_member's_sign": {"agree": 4, "disagree": 0}, "on_each_pair's_order": {"agree": 5, "disagree": 0, "too_close_to_tell": 1}, "mean_difference": -0.105, "mean_absolute_difference_as_percent_of_the_mean_size": 25.1, "mean_absolute_difference_in_changes_between_members_as_percent_of_their_mean_size": 6.5}, "PBEsol against r²SCAN": {"on_each_member's_sign": {"agree": 3, "disagree": 0, "too_close_to_tell": 1}, "on_each_pair's_order": {"agree": 5, "disagree": 0, "too_close_to_tell": 1}, "mean_difference": 0.12, "mean_absolute_difference_as_percent_of_the_mean_size": 28.7, "mean_absolute_difference_in_changes_between_members_as_percent_of_their_mean_size": 5.4}}}, {"quantity": "N 1s binding energy from the Fermi level, in eV", "methods_and_checks": ["Plane-wave PAW DFT in VASP 6.6.1, as the difference of total energies with and without a core hole, corrected on a surface for the hole's periodic images. Each functional takes the same structure, which r²SCAN+rVV10 in our DFT code relaxed, mostly from a learned potential's proposal. Each element's binding energies are tied to one measured line, so the functionals' agreement on their size shows little, and it's their changes between members that test them. The runs have a frozen core, and on our test molecules r²SCAN's 2p shifts of Al, Si, P and S were on average 6 to 7% larger than all-electron PySCF's, by up to 0.6 eV, and some metals' were off by as large a share or more. A small shift whose initial- and final-state parts nearly cancel can be off by a larger one. A member with unlike atoms of an element gives the sort that its note names. Unless the quantity names an element, that atom can be of another element from one member to the next, as the one that binds comes first. Outside metals each face has its own zero, its vacuum level, so a change of binding energy between faces includes that of their potentials, and spectra wouldn't show it as it stands. Members can differ in their site and coverage, and their own records have the known errors."], "members": [{"member": "bare Mo(110)", "note": "1s of N in Al(NMe2)3, bonded to 2 C and Al, and to Mo of the surface; its sort is unchecked against measurements", "r²SCAN": 398.83, "RPBE": 398.82, "PBEsol": 398.95}, {"member": "bare Ru(0001)", "note": "1s of N in Al(NMe2)3, bonded to 2 C and Al, and to Ru of the surface; its sort is unchecked against measurements", "r²SCAN": 398.72, "RPBE": 398.72, "PBEsol": 398.84}, {"member": "bare Rh(111)", "note": "1s of N in Al(NMe2)3, bonded to 2 C and Al, and to Rh of the surface; its sort is unchecked against measurements", "r²SCAN": 398.61, "RPBE": 398.61, "PBEsol": 398.73}, {"member": "bare Ir(111)", "note": "1s of N in Al(NMe2)3, bonded to 2 C and Al, and to Ir of the surface; its sort is unchecked against measurements", "r²SCAN": 398.27, "RPBE": 398.34, "PBEsol": 398.49}], "agreement": {"margin": 0.1, "all methods": {"on_each_member's_sign": {"agree": 4, "disagree": 0}, "on_each_pair's_order": {"agree": 5, "disagree": 0, "too_close_to_tell": 1}}, "RPBE against r²SCAN": {"on_each_member's_sign": {"agree": 4, "disagree": 0}, "on_each_pair's_order": {"agree": 5, "disagree": 0, "too_close_to_tell": 1}, "mean_difference": 0.015, "mean_absolute_difference_as_percent_of_the_mean_size": 0.0, "mean_absolute_difference_in_changes_between_members_as_percent_of_their_mean_size": 13.4}, "PBEsol against r²SCAN": {"on_each_member's_sign": {"agree": 4, "disagree": 0}, "on_each_pair's_order": {"agree": 6, "disagree": 0}, "mean_difference": 0.145, "mean_absolute_difference_as_percent_of_the_mean_size": 0.0, "mean_absolute_difference_in_changes_between_members_as_percent_of_their_mean_size": 16.8}}}, {"quantity": "shift from free Al(NMe2)3's N bonded to 2 C and Al, in eV", "methods_and_checks": ["Plane-wave PAW DFT in VASP 6.6.1, as the difference of total energies with and without a core hole, corrected on a surface for the hole's periodic images. Each functional takes the same structure, which r²SCAN+rVV10 in our DFT code relaxed, mostly from a learned potential's proposal. Each element's binding energies are tied to one measured line, so the functionals' agreement on their size shows little, and it's their changes between members that test them. The runs have a frozen core, and on our test molecules r²SCAN's 2p shifts of Al, Si, P and S were on average 6 to 7% larger than all-electron PySCF's, by up to 0.6 eV, and some metals' were off by as large a share or more. A small shift whose initial- and final-state parts nearly cancel can be off by a larger one. A member with unlike atoms of an element gives the sort that its note names. Unless the quantity names an element, that atom can be of another element from one member to the next, as the one that binds comes first. Outside metals each face has its own zero, its vacuum level, so a change of binding energy between faces includes that of their potentials, and spectra wouldn't show it as it stands. Members can differ in their site and coverage, and their own records have the known errors."], "members": [{"member": "bare Mo(110)", "note": "1s of N in Al(NMe2)3, bonded to 2 C and Al, and to Mo of the surface; counted from free Al(NMe2)3's N bonded to 2 C and Al; its sort is unchecked against measurements", "r²SCAN": 0.03, "RPBE": -0.1, "PBEsol": 0.09}, {"member": "bare Ru(0001)", "note": "1s of N in Al(NMe2)3, bonded to 2 C and Al, and to Ru of the surface; counted from free Al(NMe2)3's N bonded to 2 C and Al; its sort is unchecked against measurements", "r²SCAN": 0.33, "RPBE": 0.21, "PBEsol": 0.42}, {"member": "bare Rh(111)", "note": "1s of N in Al(NMe2)3, bonded to 2 C and Al, and to Rh of the surface; counted from free Al(NMe2)3's N bonded to 2 C and Al; its sort is unchecked against measurements", "r²SCAN": 0.31, "RPBE": 0.21, "PBEsol": 0.42}, {"member": "bare Ir(111)", "note": "1s of N in Al(NMe2)3, bonded to 2 C and Al, and to Ir of the surface; counted from free Al(NMe2)3's N bonded to 2 C and Al; its sort is unchecked against measurements", "r²SCAN": 0.4, "RPBE": 0.32, "PBEsol": 0.54}], "agreement": {"margin": 0.1, "all methods": {"on_each_member's_sign": {"agree": 3, "disagree": 0, "too_close_to_tell": 1}, "on_each_pair's_order": {"agree": 3, "disagree": 0, "too_close_to_tell": 3}}, "RPBE against r²SCAN": {"on_each_member's_sign": {"agree": 3, "disagree": 0, "too_close_to_tell": 1}, "on_each_pair's_order": {"agree": 3, "disagree": 0, "too_close_to_tell": 3}, "mean_difference": -0.108, "mean_absolute_difference_as_percent_of_the_mean_size": 40.2, "mean_absolute_difference_in_changes_between_members_as_percent_of_their_mean_size": 15.0}, "PBEsol against r²SCAN": {"on_each_member's_sign": {"agree": 3, "disagree": 0, "too_close_to_tell": 1}, "on_each_pair's_order": {"agree": 3, "disagree": 0, "too_close_to_tell": 3}, "mean_difference": 0.1, "mean_absolute_difference_as_percent_of_the_mean_size": 37.4, "mean_absolute_difference_in_changes_between_members_as_percent_of_their_mean_size": 23.0}}}, {"quantity": "C 1s binding energy from the Fermi level, in eV", "methods_and_checks": ["Plane-wave PAW DFT in VASP 6.6.1, as the difference of total energies with and without a core hole, corrected on a surface for the hole's periodic images. Each functional takes the same structure, which r²SCAN+rVV10 in our DFT code relaxed, mostly from a learned potential's proposal. Each element's binding energies are tied to one measured line, so the functionals' agreement on their size shows little, and it's their changes between members that test them. The runs have a frozen core, and on our test molecules r²SCAN's 2p shifts of Al, Si, P and S were on average 6 to 7% larger than all-electron PySCF's, by up to 0.6 eV, and some metals' were off by as large a share or more. A small shift whose initial- and final-state parts nearly cancel can be off by a larger one. A member with unlike atoms of an element gives the sort that its note names. Unless the quantity names an element, that atom can be of another element from one member to the next, as the one that binds comes first. Outside metals each face has its own zero, its vacuum level, so a change of binding energy between faces includes that of their potentials, and spectra wouldn't show it as it stands. Members can differ in their site and coverage, and their own records have the known errors."], "members": [{"member": "bare Mo(110)", "note": "1s of C in Al(NMe2)3, bonded to 3 H and N; its sort is unchecked against measurements", "r²SCAN": 285.69, "RPBE": 285.61, "PBEsol": 285.56}, {"member": "bare Ru(0001)", "note": "1s of C in Al(NMe2)3, bonded to 3 H and N; its sort is unchecked against measurements", "r²SCAN": 285.45, "RPBE": 285.39, "PBEsol": 285.32}, {"member": "bare Rh(111)", "note": "1s of C in Al(NMe2)3, bonded to 3 H and N; its sort is unchecked against measurements", "r²SCAN": 285.39, "RPBE": 285.33, "PBEsol": 285.25}, {"member": "bare Ir(111)", "note": "1s of C in Al(NMe2)3, bonded to 3 H and N; the mean of 1 at 284.66 and 5 at 284.94 in r²SCAN; its sort is unchecked against measurements", "r²SCAN": 284.89, "RPBE": 284.92, "PBEsol": 284.87}], "agreement": {"margin": 0.1, "all methods": {"on_each_member's_sign": {"agree": 4, "disagree": 0}, "on_each_pair's_order": {"agree": 5, "disagree": 0, "too_close_to_tell": 1}}, "RPBE against r²SCAN": {"on_each_member's_sign": {"agree": 4, "disagree": 0}, "on_each_pair's_order": {"agree": 5, "disagree": 0, "too_close_to_tell": 1}, "mean_difference": -0.0425, "mean_absolute_difference_as_percent_of_the_mean_size": 0.0, "mean_absolute_difference_in_changes_between_members_as_percent_of_their_mean_size": 13.4}, "PBEsol against r²SCAN": {"on_each_member's_sign": {"agree": 4, "disagree": 0}, "on_each_pair's_order": {"agree": 5, "disagree": 0, "too_close_to_tell": 1}, "mean_difference": -0.105, "mean_absolute_difference_as_percent_of_the_mean_size": 0.0, "mean_absolute_difference_in_changes_between_members_as_percent_of_their_mean_size": 14.6}}}, {"quantity": "shift from free Al(NMe2)3's C bonded to 3 H and N, in eV", "methods_and_checks": ["Plane-wave PAW DFT in VASP 6.6.1, as the difference of total energies with and without a core hole, corrected on a surface for the hole's periodic images. Each functional takes the same structure, which r²SCAN+rVV10 in our DFT code relaxed, mostly from a learned potential's proposal. Each element's binding energies are tied to one measured line, so the functionals' agreement on their size shows little, and it's their changes between members that test them. The runs have a frozen core, and on our test molecules r²SCAN's 2p shifts of Al, Si, P and S were on average 6 to 7% larger than all-electron PySCF's, by up to 0.6 eV, and some metals' were off by as large a share or more. A small shift whose initial- and final-state parts nearly cancel can be off by a larger one. A member with unlike atoms of an element gives the sort that its note names. Unless the quantity names an element, that atom can be of another element from one member to the next, as the one that binds comes first. Outside metals each face has its own zero, its vacuum level, so a change of binding energy between faces includes that of their potentials, and spectra wouldn't show it as it stands. Members can differ in their site and coverage, and their own records have the known errors."], "members": [{"member": "bare Mo(110)", "note": "1s of C in Al(NMe2)3, bonded to 3 H and N; counted from free Al(NMe2)3's C bonded to 3 H and N; its sort is unchecked against measurements", "r²SCAN": -0.73, "RPBE": -0.91, "PBEsol": -0.74}, {"member": "bare Ru(0001)", "note": "1s of C in Al(NMe2)3, bonded to 3 H and N; counted from free Al(NMe2)3's C bonded to 3 H and N; its sort is unchecked against measurements", "r²SCAN": -0.55, "RPBE": -0.71, "PBEsol": -0.54}, {"member": "bare Rh(111)", "note": "1s of C in Al(NMe2)3, bonded to 3 H and N; counted from free Al(NMe2)3's C bonded to 3 H and N; its sort is unchecked against measurements", "r²SCAN": -0.52, "RPBE": -0.67, "PBEsol": -0.49}, {"member": "bare Ir(111)", "note": "1s of C in Al(NMe2)3, bonded to 3 H and N; the mean of 1 at -0.82 and 5 at -0.55 in r²SCAN; counted from free Al(NMe2)3's C bonded to 3 H and N; its sort is unchecked against measurements", "r²SCAN": -0.59, "RPBE": -0.7, "PBEsol": -0.52}], "agreement": {"margin": 0.1, "all methods": {"on_each_member's_sign": {"agree": 4, "disagree": 0}, "on_each_pair's_order": {"agree": 3, "disagree": 0, "too_close_to_tell": 3}}, "RPBE against r²SCAN": {"on_each_member's_sign": {"agree": 4, "disagree": 0}, "on_each_pair's_order": {"agree": 3, "disagree": 0, "too_close_to_tell": 3}, "mean_difference": -0.15, "mean_absolute_difference_as_percent_of_the_mean_size": 25.1, "mean_absolute_difference_in_changes_between_members_as_percent_of_their_mean_size": 32.8}, "PBEsol against r²SCAN": {"on_each_member's_sign": {"agree": 4, "disagree": 0}, "on_each_pair's_order": {"agree": 3, "disagree": 0, "too_close_to_tell": 3}, "mean_difference": 0.025, "mean_absolute_difference_as_percent_of_the_mean_size": 5.0, "mean_absolute_difference_in_changes_between_members_as_percent_of_their_mean_size": 38.8}}}, {"quantity": "shift from the substrate's own line, of a surface atom that the species has changed, in eV", "methods_and_checks": ["Plane-wave PAW DFT in VASP 6.6.1, as the difference of total energies with and without a core hole, corrected on a surface for the hole's periodic images. Each functional takes the same structure, which r²SCAN+rVV10 in our DFT code relaxed, mostly from a learned potential's proposal. Each element's binding energies are tied to one measured line, so the functionals' agreement on their size shows little, and it's their changes between members that test them. The runs have a frozen core, and on our test molecules r²SCAN's 2p shifts of Al, Si, P and S were on average 6 to 7% larger than all-electron PySCF's, by up to 0.6 eV, and some metals' were off by as large a share or more. A small shift whose initial- and final-state parts nearly cancel can be off by a larger one. A member with unlike atoms of an element gives the sort that its note names. Unless the quantity names an element, that atom can be of another element from one member to the next, as the one that binds comes first. Outside metals each face has its own zero, its vacuum level, so a change of binding energy between faces includes that of their potentials, and spectra wouldn't show it as it stands. Members can differ in their site and coverage, and their own records have the known errors."], "members": [{"member": "bare Mo(110)", "note": "3d5/2 of surface Mo bonded to 10 Mo, and to N and Al of the species; its sort is unchecked against measurements", "r²SCAN": -0.09, "RPBE": -0.11, "PBEsol": -0.1}, {"member": "bare Ru(0001)", "note": "3d5/2 of surface Ru bonded to 9 Ru, and to N and Al of the species; its sort is unchecked against measurements", "r²SCAN": -0.21, "RPBE": -0.21, "PBEsol": -0.19}, {"member": "bare Rh(111)", "note": "3d5/2 of surface Rh bonded to 9 Rh, and to N and Al of the species; its sort is unchecked against measurements", "r²SCAN": -0.06, "RPBE": -0.11, "PBEsol": -0.11}, {"member": "bare Ir(111)", "note": "4f7/2 of surface Ir bonded to 9 Ir, and to N of the species; its sort is unchecked against measurements", "r²SCAN": -0.13, "RPBE": -0.14, "PBEsol": -0.13}], "agreement": {"margin": 0.1, "all methods": {"on_each_member's_sign": {"agree": 2, "disagree": 0, "too_close_to_tell": 2}, "on_each_pair's_order": {"agree": 0, "disagree": 0, "too_close_to_tell": 6}}, "RPBE against r²SCAN": {"on_each_member's_sign": {"agree": 2, "disagree": 0, "too_close_to_tell": 2}, "on_each_pair's_order": {"agree": 0, "disagree": 0, "too_close_to_tell": 6}, "mean_difference": -0.02, "mean_absolute_difference_as_percent_of_the_mean_size": 16.3, "mean_absolute_difference_in_changes_between_members_as_percent_of_their_mean_size": null}, "PBEsol against r²SCAN": {"on_each_member's_sign": {"agree": 2, "disagree": 0, "too_close_to_tell": 2}, "on_each_pair's_order": {"agree": 0, "disagree": 0, "too_close_to_tell": 6}, "mean_difference": -0.01, "mean_absolute_difference_as_percent_of_the_mean_size": 16.3, "mean_absolute_difference_in_changes_between_members_as_percent_of_their_mean_size": null}}}]}